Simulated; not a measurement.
{"formula": "KH2PO4", "space_group": "P-1", "property": "Seebeck coefficient against doping and temperature", "of": {"carriers": "electrons"}, "method": {"name": "Boltzmann equation at a constant relaxation time, on HSE06's bands with spin–orbit coupling, as our own script fitted them to its levels and r²SCAN's", "program": "The DFT code and BoltzTraP2 26.3.1", "known_error": "In our only tests with gaps over 1 eV in r²SCAN, on three oxides and TiCoSb, whose gaps reach 2.2 eV, it fell short of all 14 measured coefficients, typically by a third."}, "notes": ["BoltzTraP2 interpolated the bands from 198 k-points that symmetry leaves distinct, and misses further points near the edges by about 1 meV.", "Each mass is that of one parabolic band with as many electrons and the same conductivity or Seebeck coefficient.", "The values without an axis are for grains of all orientations side by side. In so low a symmetry the axes are the conductivity's principal ones, which are found anew at each doping and temperature.", "While one sign of carrier conducts, the coefficient depends on how the relaxation time changes with energy, and not on its length. The second set of values has scattering in proportion to the density of states, which in doped crystals missed measurements by more, nearly always falling short, and sometimes had the wrong sign.", "The highest power factor is sought among the dopings of 10¹⁷ to 10²¹ per cm³ that give the coefficient the carriers' own sign, and leave the Fermi level within 0.5 eV of the gap.", "Doping only moves the Fermi level in the static crystal's bands, which is crude at 10²¹ per cm³. Phonon drag and polarons are left out, and whether the crystal can be so doped or so heated isn't calculated.", "The remaining notes are on the crystal's structure and ground state.", "The gap in r²SCAN is typically 20 to 30% too narrow, by our tests."], "caution": "Some of these results are doubtful; see the notes after them.", "values": {"net_doping_per_cm3": [1e+18, 1e+19, 1e+20, 1e+21], "seebeck_coefficient_microvolt_per_K": {"300 K": [-409, -218, -71, null], "600 K": [-499, -303, -128, null], "900 K": [-552, -355, -170, null]}, "seebeck_coefficient_with_scattering_by_density_of_states_microvolt_per_K": {"300 K": [-360, -175, -47, null], "600 K": [-451, -257, -93, null], "900 K": [-504, -308, -130, null]}, "seebeck_coefficient_by_axis_microvolt_per_K": {"best conducting": {"300 K": [-409, -218, -71, null], "600 K": [-499, -303, -128, null], "900 K": [-552, -355, -170, null]}, "second": {"300 K": [-409, -218, -71, null], "600 K": [-499, -303, -128, null], "900 K": [-552, -355, -170, null]}, "third": {"300 K": [-409, -217, -71, null], "600 K": [-498, -303, -128, null], "900 K": [-552, -355, -171, null]}}, "conductivity_over_relaxation_time_1e18_per_ohm_m_s": {"300 K": [0.054, 0.54, 5.2, null], "600 K": [0.053, 0.53, 5.2, null], "900 K": [0.052, 0.52, 5.1, null]}, "conductivity_over_relaxation_time_by_axis_1e18_per_ohm_m_s": {"best conducting": {"300 K": [0.055, 0.55, 5.4, null], "600 K": [0.054, 0.54, 5.3, null], "900 K": [0.053, 0.53, 5.3, null]}, "second": {"300 K": [0.054, 0.54, 5.2, null], "600 K": [0.053, 0.53, 5.2, null], "900 K": [0.052, 0.52, 5.1, null]}, "third": {"300 K": [0.053, 0.52, 5.1, null], "600 K": [0.052, 0.52, 5.0, null], "900 K": [0.051, 0.51, 5.0, null]}}, "fermi_level_above_the_conduction_band_bottom_eV": {"300 K": [-0.06, 0.01, 0.15, null], "600 K": [-0.17, -0.04, 0.13, null], "900 K": [-0.3, -0.12, 0.1, null]}, "conductivity_mass_in_electron_masses": {"300 K": [0.52, 0.52, 0.54, null], "600 K": [0.53, 0.53, 0.54, null], "900 K": [0.54, 0.54, 0.55, null]}, "seebeck_mass_in_electron_masses": {"300 K": [0.52, 0.52, 0.52, null], "600 K": [0.52, 0.52, 0.53, null], "900 K": [0.53, 0.53, 0.53, null]}, "highest_power_factor_over_relaxation_time_1e10_W_per_m_K2_s": {"300 K": 3.0, "600 K": 8.4, "900 K": 15}, "doping_at_that_power_factor_per_cm3": {"300 K": 3e+19, "600 K": 1e+20, "900 K": 2e+20}, "seebeck_coefficient_at_that_power_factor_microvolt_per_K": {"300 K": -131, "600 K": -130, "900 K": -129}, "gap_of_these_bands_eV": 7.12}, "structure": {"cell": {"a": 7.127, "b": 7.342, "c": 7.441, "alpha": 88.03, "beta": 86.87, "gamma": 87.86}, "sites": [["K", "2i", 0.0704, 0.3204, 0.6922], ["K", "2i", 0.3576, 0.252, 0.2044], ["H", "1a", 0, 0, 0], ["H", "1h", 0.5, 0.5, 0.5], ["H", "2i", 0.2715, 0.6287, 0.0058], ["H", "2i", 0.2812, 0.9161, 0.5165], ["H", "2i", 0.3535, 0.066, 0.7987], ["P", "2i", 0.1153, 0.7762, 0.7939], ["P", "2i", 0.4263, 0.7464, 0.3036], ["O", "2i", 0.0072, 0.6909, 0.6539], ["O", "2i", 0.0108, 0.1545, 0.0449], ["O", "2i", 0.239, 0.9311, 0.7147], ["O", "2i", 0.2529, 0.6201, 0.8735], ["O", "2i", 0.3052, 0.6192, 0.2126], ["O", "2i", 0.3111, 0.9159, 0.3796], ["O", "2i", 0.4324, 0.1684, 0.8433], ["O", "2i", 0.4635, 0.3455, 0.5441]], "relaxed_in": "r²SCAN", "starting_structure": "a calculated one from the Materials Project"}, "ground_state": {"method": "r²SCAN", "program": "dft", "energy_above_hull_meV_per_atom": 7, "magnetic_order": "none"}, "notes_on_the_results": {"notes": ["The bands are r²SCAN's, corrected by a fit to HSE06's own levels at 37 k-points. Near the edges the fit misses a point that is left out of it by about 1 meV, on average.", "The bands have a gap of 7.12 eV, against a gap of 5.99 eV in r²SCAN with spin–orbit coupling.", "Within 0.3 eV of their bottom, the conduction bands have minima at Γ (one valley).", "A null Seebeck coefficient at one doping is where the Fermi level would lie over 0.5 eV beyond the gap, which wasn't calculated.", "The remaining notes are on the crystal's structure and ground state.", "The crystal lies 7 meV per atom above another structure of this formula, a measured one (COD 1008175) in space group Fdd2."]}, "run_times": {"this_property": ["r²SCAN+SOC single point with band energies, 5 runs (32 atoms, 36 k-points): from 40 s (bands at 7 k-points) to 1.9 min (bands at 56 k-points) on 16 vCPUs (Intel Xeon), summing to 6.8 min.", "Gaussian-process model of a hybrid's correction to the bands, 3 runs: 2 s each on 4 vCPUs (AMD EPYC), summing to 6 s.", "HSE06+SOC single point with band energies, 3 runs (32 atoms, 12 k-points, light settings): from 1.7 min to 2.0 min (both of those: bands at 9 k-points) on 32 vCPUs (Intel Xeon), summing to 5.6 min.", "BoltzTraP2, band interpolation and Boltzmann transport (32 atoms, 11 bands, 198 irreducible k-points): 4 s on 4 vCPUs (AMD EPYC).", "BoltzTraP2, band interpolation and search for valleys (32 atoms, 11 bands, 198 irreducible k-points): 3 s on 4 vCPUs (AMD EPYC).", "Together these used 4.8 vCPU-hours."]}}